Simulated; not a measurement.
{"formula": "SnSe", "space_group": "Pnma", "property": "Pockels effect", "method": {"name": "the symmetry of the structure as r²SCAN+rVV10 relaxed it, within 0.03 Å", "program": "dft", "known_error": "It is exact for that structure, but the relaxation can lose a weak distortion, and can't find one that the starting structure's symmetry forbids."}, "notes": ["The values leave out spin–orbit coupling."], "caution": "The crystal's structure or ground state is in some doubt; see the notes after the results.", "values": {"largest_r_pm_per_V": 0.0, "largest_n3r_pm_per_V": 0.0, "largest_n3r_over_the_permittivity_along_the_field_pm_per_V": 0.0}, "structure": {"cell": {"a": 11.528, "b": 4.121, "c": 4.577}, "sites": [["Sn", "4c", 0.1179, 0.25, 0.1162], ["Se", "4c", 0.3536, 0.25, 0.0145]], "relaxed_in": "r²SCAN+rVV10", "starting_structure": "a calculated one from the Open Quantum Materials Database"}, "ground_state": {"method": "r²SCAN+rVV10", "program": "dft", "energy_above_hull_meV_per_atom": 0, "magnetic_order": "none"}, "notes_on_the_results": {"notes": ["It is zero, since the crystal has an inversion centre.", "The remaining notes are on the crystal's structure and ground state.", "The crystal's relaxation began in space group Pmc2_1 with 8 atoms in the primitive cell, and ended within 0.03 Å of the higher symmetry of space group Pnma.", "At its size, the gap in r²SCAN+rVV10 is typically 20 to 40% too narrow, by our tests, and can be under half the real one."]}}